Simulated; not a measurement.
{"formula": "MoTe2", "space_group": "P-6m2", "property": "band gap", "method": {"name": "HSE06, without phonons or spin–orbit coupling, but for the values that name the coupling", "program": "dft", "known_error": "In our tests on 150 semiconductors to which it gave 1 to 4 eV, HSE06 missed the measured gap by 0.3 eV on average, and was up to about 1 eV too narrow in ionic ones."}, "notes": ["HSE06's band edges were sought on its k-mesh, at points where the ground state's bands lie at or near their edges, and where its own levels pointed to a narrower gap. So a place that symmetry doesn't fix is usually taken from those bands, and is only rough.", "The change that spin–orbit coupling makes to the gap is from HSE06 made self-consistent with it.", "In our tests on 16 gaps under 4 eV, HSE06 with the coupling was 0.2 eV narrower than measured on average, and it can be 1 eV narrower in an ionic crystal.", "Coordinates of k are in the reciprocal axes of the conventional cell."], "structure": {"cell": {"a": 3.537, "c": 7.83}, "sites": [["Mo", "1a", 0, 0, 0], ["Te", "2h", "1/3", "2/3", 0.2294]], "relaxed_in": "r²SCAN+rVV10", "starting_structure": "a calculated one from the Alexandria database"}, "values": {"band_gap_eV": 1.44, "gap_type": "indirect", "valence_top_at": "H", "conduction_bottom_at": "near k = (0.2, 0.19, 0)", "least_direct_gap_eV": 1.49, "least_direct_gap_at": "H", "band_gap_with_spin_orbit_eV": 1.24, "gap_type_with_spin_orbit": "indirect, but nearly direct", "least_direct_gap_with_spin_orbit_eV": 1.26}, "measured": ["Measured on MoTe2 (phase not stated): band gap 1.0 eV (layer-type structure).", "Measured on MoTe2 (2H, P63/mmc): band gap 1.0 eV (bulk, indirect).", "Measured on MoTe2 (2H, P63/mmc): band gap 0.88 eV (300 K, infrared measurement at ambient conditions).", "Measured on MoTe2 (P63/mmc): smallest direct gap 1.06 eV (roughly, as the A exciton's energy, at an unstated temperature, by spectroscopic ellipsometry, on exfoliated multilayer flakes).", "Measured on MoTe2 (P63/mmc): smallest direct gap 1.06 eV (spectroscopic ellipsometry)."], "ground_state": {"method": "r²SCAN+rVV10", "program": "dft", "energy_above_hull_meV_per_atom": 34, "band_gap_eV": 1.1, "band_gap_with_spin_orbit_eV": 0.98, "magnetic_order": "none"}, "notes_on_the_results": {"notes": ["The remaining notes are on the crystal's structure and ground state.", "The crystal lies 34 meV per atom above another structure of this formula, a measured one (COD 9009147) in space group P6_3/mmc."]}, "run_times": {"this_property": ["HSE06 single point with band energies, 2 runs (3 atoms): 7 s (75 k-points, bands at 2 k-points) and 15 s (256 k-points, bands at 3 k-points) on 16 vCPUs (AMD EPYC).", "HSE06+SOC single point with band energies (3 atoms, 75 k-points, bands at 2 k-points): 34 s on 16 vCPUs (AMD EPYC).", "Together these used 15 vCPU-minutes."]}}